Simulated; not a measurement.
{"formula": "TiPd4Zn3", "space_group": "I4/mmm", "property": "optical response and colour of a metal", "method": {"name": "r²SCAN", "program": "dft", "known_error": "In our tests on 21 metals, its reflectance near 633 nm missed the measured one by 4 percentage points in the median, but by 19 to 28 in copper, TiN and AuAl₂, and in an earlier test by 38 in VN."}, "notes": ["The spectrum is that of independent particles, without local fields or spin–orbit coupling. The free electrons' damping isn't calculated, but taken as 0.1 eV. The transitions between bands are smeared by 0.1 eV, and their lifetimes, which would smooth peaks and dips, are left out.", "A reflectance is a flat surface's at normal incidence, and the colour is that of its mirror reflection in daylight. They and ε are means over polarisations. The film is free-standing and has that mean ε, and the sunlight is AM1.5G. The sphere is far smaller than the wavelength, and a value for a range is a mean over photon energy.", "The lowest plasmon is taken as the first energy at which ε₁ rises through zero with an ε₂ under 2, or under 5 if that zero is sharp. The strongest peak of energy loss can lie far higher. Over 8 eV ε₁ often grazes zero, so the plasmon can be many eV wide, and another zero could have counted. Its energy hasn't been tested against measurement."], "values": {"unscreened_plasma_energy_of_free_electrons_eV": 2.74, "least_unscreened_plasma_energy_over_polarisations_eV": 2.2, "polarisation_of_plasmon_and_onset": "across c", "lowest_plasmon_eV": 11.73, "interband_onset_eV": null, "reflectance_percent": {"450 nm": 62, "550 nm": 61, "633 nm": 58, "650 nm": 57}, "permittivity_at_633_nm": {"ε1": 6.6, "ε2": 35}, "interband_ε2": {"0.5 eV": 38, "0.75 eV": 35, "1 eV": 36, "1.25 eV": 36, "1.5 eV": 34, "2 eV": 35, "3 eV": 20, "5 eV": 7.4}, "colour_CIELAB": {"L*": 82, "a*": -2, "b*": -1, "C*": 3}, "sunlight_absorbed_by_an_opaque_piece_percent": 40, "daylight_through_a_10_nm_film_percent": 13, "width_of_hyperbolic_range_eV": 0.0, "absorption_of_a_small_sphere_in_water_um2_per_um3": {"400 to 700 nm": 10, "700 to 1350 nm": 3.6}, "mean_interband_ε2_from_800_to_2500_nm": 36}, "structure": {"cell": {"a": 4.022, "c": 14.112}, "sites": [["Ti", "2a", 0, 0, 0], ["Pd", "8g", 0, 0.5, 0.1249], ["Zn", "2b", 0, 0, 0.5], ["Zn", "4e", 0, 0, 0.252]], "relaxed_in": "r²SCAN", "starting_structure": "a calculated one from the Alexandria database"}, "ground_state": {"method": "r²SCAN", "program": "dft", "energy_above_hull_meV_per_atom": 7, "magnetic_order": "none"}, "notes_on_the_results": {"notes": ["The free electrons' plasma energy is 2.74 eV (3.0 across c and 2.2 along c). The plasmon is given for light polarised across c, where the crystal conducts best. That polarisation's ε₁ first rises through zero at 0.59 eV, but with an ε₂ of 37 that is too damped to count as a plasmon. The lowest zero that is sharp, or has little loss, is the plasmon at 11.73 eV.", "For light polarised across c, the ε₂ of the transitions between bands is already over 1 at 0.3 eV, the lowest energy that is looked at, so no onset is given. A clear window, in which it stays under 1 just above the plasmon, is looked for only where the plasmon lies under 5 eV.", "At 633 nm, by axis, ε is 8.1 + 25i across c and 3.4 + 56i along c. Depending on the polarisation, it reflects 53% across c and 68% along c, a contrast of 15 points.", "The absorption of a small sphere of it in water has no strong, clear peak between 0.5 and 5 eV, but rises to 70 μm² per μm³ by 5 eV. The sphere's plasmon needs ε₁ near −3.5 and a small ε₂.", "From 1.98 eV to 2.39 eV, ε₁ is negative for one polarisation and positive for another, and that is the widest of several such stretches. But to count as hyperbolic it has to be larger in size than ε₂ in both, and no such range is 0.05 eV wide. Within that stretch it comes nearest at 2.12 eV, where ε is 8.1 + 26i across c and −13 + 42i along c."]}, "run_times": {"this_property": ["r²SCAN single point with independent-particle optics (8 atoms, 512 k-points, 122 bands, k·p interpolation between the k-points): 65 s on 4 vCPUs (AMD EPYC)."]}}